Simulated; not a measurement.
{"material": "CuZn(110) on Na₂O(111) (antifluorite structure)", "family": "metal films on oxides and halides", "design": {"metal": "CuZn(110)", "substrate": "Na2O(111)"}, "interface": "CuZn(110) on Na₂O(111) (antifluorite structure)", "metal_structure": "caesium chloride", "model": "A clean film on a clean face, at 0 K. It is strained to a common cell with at least six of its atoms to a layer, and never to a smaller one or a multiple of that, even where the two lattices match, so it usually meets the face at many different sites. The work of adhesion is the work to part them, or twice the metal's surface energy if that is less. The contact angle follows from it by the Young–Dupré equation.", "method": "r²SCAN+rVV10 with PAW at 450 eV, in the DFT code. The learned potential PET-MAD searched for the face's reconstruction and the film's placing, and DFT relaxed the lowest that it found, with the ceramic's lower half held and the film's outer layers rigid. There is no dipole correction. Each material's crystal and surface energy, and an insulator's band edges, were calculated once beforehand, and aren't among this design's timed runs.", "check_against_measurements": {"summary": "The work of adhesion was compared with published wetting, mostly read at second hand (Harding 1970, Ogino 1973, Li 1992, Gladkikh 2015, and others). Nearly all is of liquid drops, whose works were divided by 0.78, the median ratio of the liquids' measured tensions to the calculated surface energies. On 46 pairs, changes were 0.73 J/m² off, against 0.84 for predicting none, but changes of substrate alone were no better than predicting none, and Fe, Co and Ni on silica came out about 1 J/m² too low. So the least change is supported only for a change of metal. A single contact angle, fitted to all pairs, does better, at 0.60. Pairs that reacted in the laboratory were left out, though some are allowed here, such as Ti on MgO. The angle was not scored, and the height and the barrier are unchecked. Three pairs that were found later, on Y₂O₃ and BaTiO₃, were missed by 0.4 to 0.6 J/m², and leave those figures nearly as they are. Only 16 of the listed crystals were compared, so the rest are unchecked, as are films of Sb, Bi and compounds.", "properties": {"work of adhesion": {"bar": "missed, with an error in a change of 0.73 J/m² where at most 0.45 was allowed, and 73% of signs right where 80% were needed", "least_change_taken_as_resolved": "0.8 J/m²"}}, "failed": {"a work of adhesion's change between two substrates": "an error in a change of 0.68 J/m², against a bar of 0.45 and 0.60 for predicting no change"}}, "warnings": ["The film is perfectly ordered, and none of its elements is let gather at a face. Its contact angle is only formal."], "work_of_adhesion_J_per_m2": 0.51, "work_to_part_J_per_m2": 0.51, "work_to_part_before_sides_relax_J_per_m2": 0.56, "work_to_part_by_PET_MAD_J_per_m2": 0.44, "given_back_as_sides_relax_J_per_m2": {"film": 0.01, "ceramic": 0.04}, "contact_angle_degrees": 133, "metal_surface_energy_J_per_m2": 1.61, "ceramic_surface_energy_mean_of_both_faces_J_per_m2": 0.49, "first_layer_above_highest_ceramic_atom_angstrom": 2.85, "first_layer_to_nearest_ceramic_atom": {"Cu–Na": {"least_angstrom": 3.06, "mean_angstrom": 3.3, "film_atoms": 9, "film_atoms_near_the_least": 7, "near_means_within_angstrom": 0.35}, "Cu–O": {"least_angstrom": 3.93, "mean_angstrom": 4.2, "film_atoms": 9, "film_atoms_near_the_least": 6, "near_means_within_angstrom": 0.35}, "Zn–Na": {"least_angstrom": 3.01, "mean_angstrom": 3.18, "film_atoms": 9, "film_atoms_near_the_least": 8, "near_means_within_angstrom": 0.35}, "Zn–O": {"least_angstrom": 3.54, "mean_angstrom": 3.98, "film_atoms": 9, "film_atoms_near_the_least": 3, "near_means_within_angstrom": 0.35}}, "in_the_top_angstrom_of_a_cell_of_the_bare_face": "1 Na and 1 O", "area_angstrom2": 103.9, "film_principal_strains": [0.026, -0.0576], "angle_as_laid_between_film_shortest_in_plane_bond_and_face_shortest_repeat_degrees": 0.0, "k_mesh": [4, 2, 1], "electron_barrier_with_HSE06_edges_eV": 2.55, "ceramic_HSE06_gap_on_its_mesh_eV": 3.55, "barrier_range_over_the_middle_atoms_eV": 0.13, "barrier_definition": "The bulk's HSE06 conduction edge, lined up on the electrostatic potential at the slab's middle atoms, less the slab's r²SCAN+rVV10 Fermi level. The range is the span of those atoms' line-ups. That span is between single sites of a thin, relaxed slab, and isn't the mean's error. In 173 test designs the innermost atoms alone moved the mean by at most about 0.25 eV.", "bulk_HSE06_and_r2SCAN_edges_seconds_on_16_CPUs": 11, "crystals": ["Na₂O is indexed in Fm-3m, with a = 5.478 Å, as DFT relaxed it. It started from the Crystallography Open Database's entry 1010876, which PET-MAD relaxed first.", "CuZn is indexed in Pm-3m, with a = 2.906 Å, as DFT relaxed it. It started from the Crystallography Open Database's entry 9008814, which PET-MAD relaxed first."], "structure_relaxed_by_PET_MAD": {"cell_angstrom": [[5.81, 3.354, 0.0], [-7.747, 13.418, 0.0], [0.0, 0.0, 28.274]], "elements": ["Na", "Na", "Na", "Na", "Na", "Na", "Na", "Na", "O", "O", "O", "O", "O", "O", "O", "O", "Na", "Na", "Na", "Na", "Na", "Na", "Na", "Na", "Na", "Na", "Na", "Na", "Na", "Na", "Na", "Na", "O", "O", "O", "O", "O", "O", "O", "O", "Na", "Na", "Na", "Na", "Na", "Na", "Na", "Na", "Na", "Na", "Na", "Na", "Na", "Na", "Na", "Na", "O", "O", "O", "O", "O", "O", "O", "O", "Na", "Na", "Na", "Na", "Na", "Na", "Na", "Na", "Zn", "Zn", "Zn", "Zn", "Zn", "Zn", "Zn", "Zn", "Zn", "Cu", "Cu", "Cu", "Cu", "Cu", "Cu", "Cu", "Cu", "Cu", "Zn", "Zn", "Zn", "Zn", "Zn", "Zn", "Zn", "Zn", "Zn", "Cu", "Cu", "Cu", "Cu", "Cu", "Cu", "Cu", "Cu", "Cu", "Zn", "Zn", "Zn", "Zn", "Zn", "Zn", "Zn", "Zn", "Zn", "Cu", "Cu", "Cu", "Cu", "Cu", "Cu", "Cu", "Cu", "Cu", "Zn", "Zn", "Zn", "Zn", "Zn", "Zn", "Zn", "Zn", "Zn", "Cu", "Cu", "Cu", "Cu", "Cu", "Cu", "Cu", "Cu", "Cu"], "positions_angstrom": [[-1.938, 12.298, 5.5], [-5.812, 12.298, 5.5], [-0.001, 8.944, 5.5], [-3.875, 8.944, 5.5], [1.935, 5.589, 5.5], [-1.938, 5.589, 5.5], [-3.875, 15.653, 5.5], [-0.001, 2.235, 5.5], [-3.875, 11.18, 6.307], [-1.938, 14.534, 6.307], [-1.938, 7.826, 6.307], [-0.001, 11.18, 6.307], [-0.001, 4.471, 6.307], [1.935, 7.826, 6.307], [-5.812, 14.534, 6.307], [3.872, 4.471, 6.307], [-0.002, 13.416, 7.095], [-3.875, 13.416, 7.095], [1.935, 10.062, 7.095], [-1.938, 10.062, 7.095], [3.872, 6.707, 7.095], [-0.002, 6.707, 7.095], [-1.938, 16.771, 7.095], [1.935, 3.353, 7.095], [-3.874, 11.181, 8.681], [-1.937, 14.536, 8.681], [-1.937, 7.827, 8.681], [-0.0, 11.181, 8.681], [-0.0, 4.472, 8.681], [1.936, 7.827, 8.681], [-5.81, 14.536, 8.681], [3.873, 4.472, 8.681], [-5.81, 10.064, 9.472], [-3.873, 13.418, 9.472], [-3.873, 6.709, 9.472], [-1.937, 10.064, 9.472], [-1.937, 3.354, 9.472], [0.0, 6.709, 9.472], [0.0, 0.0, 9.472], [1.937, 3.354, 9.472], [-1.94, 12.287, 10.293], [-5.811, 12.292, 10.279], [-0.001, 8.942, 10.314], [-3.875, 8.935, 10.308], [1.936, 5.6, 10.302], [-1.938, 5.596, 10.315], [-3.873, 15.658, 10.28], [0.001, 2.243, 10.287], [-0.022, 13.417, 11.897], [-3.881, 13.427, 11.865], [1.918, 10.056, 11.971], [-1.952, 10.058, 11.937], [3.885, 6.711, 11.921], [0.002, 6.711, 11.959], [-1.925, 16.773, 11.867], [1.958, 3.362, 11.889], [-1.966, 12.304, 12.623], [-5.819, 12.303, 12.588], [-0.021, 8.948, 12.671], [-3.904, 8.958, 12.661], [1.96, 5.586, 12.633], [-1.931, 5.586, 12.658], [-3.865, 15.656, 12.595], [0.023, 2.234, 12.596], [-3.928, 11.22, 13.524], [-1.964, 14.545, 13.549], [-1.964, 7.835, 13.628], [-0.072, 11.22, 13.617], [0.068, 4.43, 13.585], [1.969, 7.792, 13.648], [1.952, 1.129, 13.53], [3.934, 4.448, 13.562], [-5.387, 16.549, 16.349], [-4.324, 19.199, 16.394], [-7.946, 21.022, 16.313], [-3.266, 21.809, 16.32], [-6.86, 23.608, 16.401], [-10.489, 25.52, 16.326], [-5.786, 26.211, 16.185], [-9.446, 28.127, 16.55], [-0.65, 17.272, 16.473], [-4.082, 14.314, 16.527], [-3.029, 16.944, 16.596], [-6.695, 18.783, 16.555], [-1.946, 19.544, 16.51], [-5.605, 21.392, 16.697], [-9.248, 23.248, 16.566], [-4.501, 24.041, 16.634], [-8.127, 25.892, 16.628], [-7.049, 28.462, 16.537], [-3.544, 15.596, 18.633], [-2.486, 18.276, 18.634], [-6.14, 20.047, 18.674], [-1.413, 20.84, 18.629], [-5.07, 22.748, 18.685], [-8.697, 24.541, 18.648], [-3.971, 25.335, 18.673], [-7.643, 27.225, 18.66], [-6.561, 29.792, 18.621], [-0.108, 18.627, 18.598], [-4.843, 17.831, 18.571], [-2.702, 23.084, 18.553], [-3.79, 20.513, 18.569], [-7.413, 22.292, 18.566], [-5.267, 27.539, 18.515], [-6.34, 25.004, 18.539], [-9.996, 26.746, 18.605], [-1.19, 16.042, 18.649], [-5.372, 16.558, 20.719], [-4.296, 19.167, 20.719], [-7.955, 21.031, 20.719], [-3.22, 21.776, 20.719], [-6.879, 23.64, 20.719], [-10.537, 25.503, 20.719], [-5.803, 26.249, 20.719], [-9.461, 28.112, 20.719], [-0.638, 17.303, 20.719], [-4.081, 14.322, 20.719], [-3.005, 16.931, 20.719], [-6.664, 18.794, 20.719], [-1.929, 19.54, 20.719], [-5.588, 21.403, 20.719], [-9.246, 23.267, 20.719], [-4.512, 24.012, 20.719], [-8.17, 25.876, 20.719], [-7.094, 28.485, 20.719], [-3.543, 15.626, 22.774], [-2.467, 18.235, 22.774], [-6.126, 20.099, 22.774], [-1.391, 20.844, 22.774], [-5.05, 22.708, 22.774], [-8.708, 24.572, 22.774], [-3.974, 25.317, 22.774], [-7.632, 27.181, 22.774], [-6.556, 29.79, 22.774], [-0.1, 18.608, 22.774], [-4.834, 17.862, 22.774], [-2.682, 23.08, 22.774], [-3.758, 20.472, 22.774], [-7.417, 22.335, 22.774], [-5.265, 27.553, 22.774], [-6.341, 24.944, 22.774], [-9.999, 26.808, 22.774], [-1.176, 15.999, 22.774]]}, "structure_relaxed_by_DFT": {"cell_angstrom": [[5.81, 3.354, 0.0], [-7.747, 13.418, 0.0], [0.0, 0.0, 28.274]], "elements": ["Na", "Na", "Na", "Na", "Na", "Na", "Na", "Na", "O", "O", "O", "O", "O", "O", "O", "O", "Na", "Na", "Na", "Na", "Na", "Na", "Na", "Na", "Na", "Na", "Na", "Na", "Na", "Na", "Na", "Na", "O", "O", "O", "O", "O", "O", "O", "O", "Na", "Na", "Na", "Na", "Na", "Na", "Na", "Na", "Na", "Na", "Na", "Na", "Na", "Na", "Na", "Na", "O", "O", "O", "O", "O", "O", "O", "O", "Na", "Na", "Na", "Na", "Na", "Na", "Na", "Na", "Zn", "Zn", "Zn", "Zn", "Zn", "Zn", "Zn", "Zn", "Zn", "Cu", "Cu", "Cu", "Cu", "Cu", "Cu", "Cu", "Cu", "Cu", "Zn", "Zn", "Zn", "Zn", "Zn", "Zn", "Zn", "Zn", "Zn", "Cu", "Cu", "Cu", "Cu", "Cu", "Cu", "Cu", "Cu", "Cu", "Zn", "Zn", "Zn", "Zn", "Zn", "Zn", "Zn", "Zn", "Zn", "Cu", "Cu", "Cu", "Cu", "Cu", "Cu", "Cu", "Cu", "Cu", "Zn", "Zn", "Zn", "Zn", "Zn", "Zn", "Zn", "Zn", "Zn", "Cu", "Cu", "Cu", "Cu", "Cu", "Cu", "Cu", "Cu", "Cu"], "positions_angstrom": [[-1.938, 12.298, 5.5], [-5.812, 12.298, 5.5], [-0.001, 8.944, 5.5], [-3.875, 8.944, 5.5], [1.935, 5.589, 5.5], [-1.938, 5.589, 5.5], [-3.875, 15.653, 5.5], [-0.001, 2.235, 5.5], [-3.875, 11.18, 6.307], [-1.938, 14.534, 6.307], [-1.938, 7.826, 6.307], [-0.001, 11.18, 6.307], [-0.001, 4.471, 6.307], [1.935, 7.826, 6.307], [-5.812, 14.534, 6.307], [3.872, 4.471, 6.307], [-0.002, 13.416, 7.095], [-3.875, 13.416, 7.095], [1.935, 10.062, 7.095], [-1.938, 10.062, 7.095], [3.872, 6.707, 7.095], [-0.002, 6.707, 7.095], [-1.938, 16.771, 7.095], [1.935, 3.353, 7.095], [-3.874, 11.181, 8.681], [-1.937, 14.536, 8.681], [-1.937, 7.827, 8.681], [-0.0, 11.181, 8.681], [-0.0, 4.472, 8.681], [1.936, 7.827, 8.681], [-5.81, 14.536, 8.681], [3.873, 4.472, 8.681], [-5.81, 10.064, 9.472], [-3.873, 13.418, 9.472], [-3.873, 6.709, 9.472], [-1.937, 10.064, 9.472], [-1.937, 3.354, 9.472], [0.0, 6.709, 9.472], [0.0, 0.0, 9.472], [1.937, 3.354, 9.472], [-1.94, 12.293, 10.274], [-5.811, 12.298, 10.263], [-0.0, 8.944, 10.291], [-3.874, 8.94, 10.29], [1.939, 5.599, 10.28], [-1.937, 5.596, 10.293], [-3.87, 15.657, 10.261], [0.001, 2.241, 10.27], [-0.014, 13.417, 11.888], [-3.872, 13.428, 11.863], [1.923, 10.059, 11.941], [-1.947, 10.06, 11.918], [3.887, 6.713, 11.903], [0.007, 6.712, 11.926], [-1.928, 16.777, 11.866], [1.958, 3.362, 11.868], [-1.963, 12.306, 12.623], [-5.816, 12.307, 12.591], [-0.009, 8.945, 12.661], [-3.897, 8.956, 12.674], [1.962, 5.589, 12.626], [-1.925, 5.588, 12.658], [-3.867, 15.66, 12.595], [0.023, 2.238, 12.603], [-3.929, 11.222, 13.517], [-1.959, 14.551, 13.528], [-1.957, 7.83, 13.602], [-0.064, 11.215, 13.594], [0.069, 4.439, 13.558], [1.962, 7.808, 13.615], [1.957, 1.128, 13.517], [3.922, 4.454, 13.548], [-5.384, 16.553, 16.351], [-4.323, 19.183, 16.41], [-7.952, 21.04, 16.33], [-3.257, 21.792, 16.298], [-6.873, 23.609, 16.407], [-10.488, 25.539, 16.298], [-5.787, 26.191, 16.182], [-9.432, 28.125, 16.526], [-0.637, 17.27, 16.45], [-4.073, 14.327, 16.51], [-3.02, 16.939, 16.582], [-6.696, 18.787, 16.541], [-1.943, 19.541, 16.5], [-5.598, 21.4, 16.664], [-9.259, 23.267, 16.564], [-4.504, 24.017, 16.605], [-8.13, 25.875, 16.613], [-7.036, 28.445, 16.521], [-3.538, 15.59, 18.609], [-2.481, 18.277, 18.607], [-6.132, 20.047, 18.64], [-1.404, 20.835, 18.6], [-5.071, 22.749, 18.656], [-8.698, 24.539, 18.631], [-3.973, 25.326, 18.638], [-7.647, 27.226, 18.63], [-6.562, 29.789, 18.587], [-0.102, 18.623, 18.575], [-4.836, 17.825, 18.562], [-2.698, 23.074, 18.524], [-3.781, 20.52, 18.554], [-7.416, 22.291, 18.56], [-5.269, 27.538, 18.471], [-6.344, 25.011, 18.523], [-10.0, 26.74, 18.585], [-1.19, 16.048, 18.629], [-5.373, 16.557, 20.699], [-4.297, 19.166, 20.699], [-7.955, 21.03, 20.699], [-3.221, 21.775, 20.699], [-6.879, 23.639, 20.699], [-10.537, 25.502, 20.699], [-5.803, 26.248, 20.699], [-9.461, 28.111, 20.699], [-0.638, 17.302, 20.699], [-4.082, 14.321, 20.699], [-3.006, 16.93, 20.699], [-6.664, 18.793, 20.699], [-1.93, 19.539, 20.699], [-5.588, 21.402, 20.699], [-9.246, 23.266, 20.699], [-4.512, 24.012, 20.699], [-8.17, 25.875, 20.699], [-7.094, 28.484, 20.699], [-3.544, 15.625, 22.754], [-2.468, 18.234, 22.754], [-6.126, 20.098, 22.754], [-1.392, 20.843, 22.754], [-5.05, 22.707, 22.754], [-8.708, 24.571, 22.754], [-3.974, 25.316, 22.754], [-7.632, 27.18, 22.754], [-6.556, 29.789, 22.754], [-0.101, 18.607, 22.754], [-4.835, 17.862, 22.754], [-2.683, 23.08, 22.754], [-3.759, 20.471, 22.754], [-7.417, 22.334, 22.754], [-5.265, 27.552, 22.754], [-6.341, 24.943, 22.754], [-9.999, 26.807, 22.754], [-1.176, 15.998, 22.754]]}, "run_times": ["search of a film's placings with PET-MAD (144 atoms): 181 s on 16 vCPUs (AMD EPYC).", "r²SCAN+rVV10 relaxation of a slab, 5 runs (72 to 144 atoms): 54 to 599 s each on 16 vCPUs (AMD EPYC, Intel Xeon).", "r²SCAN+rVV10 levels of a slab (144 atoms): 273 s on 16 vCPUs (AMD EPYC)."]}